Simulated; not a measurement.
{"formula": "Te", "space_group": "P3_121", "property": "relaxed structure and ground state", "method": {"name": "PBE", "program": "dft", "in_general": "The crystal is relaxed with density functional theory in a plane-wave PAW code, using PBE, a GGA functional, with spin. DFT starts from a learned potential's guess (PET-MAD or PET-OMat) where that lies near the starting structure, and from the starting structure too where the guess goes far. A few collinear magnetic orders are tried wherever a moment survives, and the relaxation keeps the starting symmetry unless such an order lowers it. All this is at 0 K, for perfectly ordered crystals, without zero-point energy, spin–orbit coupling, a Hubbard U or long-range dispersion forces.", "caveats": ["Spin–orbit coupling, which is left out, may narrow or close this gap. In our tests on 257 tellurides, pooled over methods from PBE and r²SCAN to hybrids and G₀W₀, it took 0.2 eV off the gap in the median, and up to 0.6."]}, "values": {"volume_Å3_per_atom": 35.09, "density_g_per_cm3": 6.04, "formation_energy_eV_per_atom": 0.0, "band_gap_eV": 0.2, "least_direct_gap_eV": 0.22, "magnetic_order": "none"}, "structure": {"cell": {"a": 4.517, "c": 5.958}, "sites": [["Te", "3a", 0.2683, 0, "1/3"]], "relaxed_in": "PBE", "starting_structure": "a measured one from the Crystallography Open Database", "before_relaxation": {"space_group": "P3_121", "cell": {"a": 4.457, "c": 5.929}, "sites": [["Te", "3a", 0.2633, 0, "1/3"]]}}, "measured": ["Measured at an unlisted temperature: a = 4.457 Å and c = 5.929 Å (Cherin and Unger, Acta Crystallographica 23, 670, 1967; COD 2310839). The relaxed volume is 3.2% larger. In the measured cell, the relaxed fractional coordinates put every atom within 0.03 Å of its measured place."], "notes_on_the_results": {"notes": ["Relaxed Te: space group P3_121, 3 atoms in the primitive cell, 35.09 Å³ per atom, 6.04 g/cm³", "Neighbours: Te has 2 Te at 2.89 Å (102° apart).", "The strongest bonds, judged by their lengths, form chains, and the shortest contact between those is Te–Te at 3.51 Å.", "Formation energy: 0.000 eV per atom, from trigonal Te (space group P3_121).", "Magnetism: no moments survive from a start with parallel spins.", "Band gap (PBE): 0.20 eV, indirect, from a point near k = (0.33, 0.33, 0.47) to H. At their nearest, the two edges' k-points lie 0.03 Å⁻¹ apart. The least direct gap is 0.22 eV, at a point near k = (0.33, 0.33, 0.49). Spin–orbit coupling, which is left out, may narrow or close this gap. In our tests on 257 tellurides, pooled over methods from PBE and r²SCAN to hybrids and G₀W₀, it took 0.2 eV off the gap in the median, and up to 0.6. Here k is in the reciprocal axes of the conventional cell."]}, "run_times": {"this_calculation": ["PBE single point (3 atoms, 100 k-points, spin-polarised): 5 s on 4 vCPUs (AMD EPYC).", "PBE relaxation, 2 runs (3 atoms): 6 s (240 k-points, 8 steps) and 9 s (448 k-points, 5 steps) on 4 vCPUs.", "PBE single point with band energies, 4 runs (3 atoms, 288 k-points): from 4 s (bands at 10 k-points) to 9 s (bands at 133 k-points) on 4 vCPUs, summing to 25 s.", "Together these used 3.0 vCPU-minutes."]}}